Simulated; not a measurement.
{"formula": "BN", "space_group": "P6_3/mmc", "property": "point defect", "of": {"defect": "Mn on B's site"}, "method": {"name": "DD-RSH-CAM supercell at one k-point, with the atoms relaxed from where r²SCAN+rVV10 left them after a search in PBEsol, and corrected for its size, with r²SCAN+rVV10's changes of energy in a larger supercell of 200 atoms", "program": "VASP 6.6.1, with our DFT code for the band gap and the permittivities, and pydefect 0.10.1 for the correction", "known_error": "Only four levels of V to Ni in semiconductors were checked, which were 0.5 eV from measured ones on average and up to 1.2; those tests had no larger supercell and no relaxation in the hybrid. This method failed a later check on 3d metals on a host atom's site, though it would have passed without the cases in Ge. It missed 4 of 13 measured levels, and we allowed at most a fifth. With each missed one put at a band edge, it was off by 27% of the gap on average, and a guess of mid-gap by 28%. That leaves out 32 more, which it hadn't settled or hadn't been run for. Of the 8 in hosts other than Ge it missed 1, and was off by 19%, against that guess's 23%."}, "notes": ["Charges from +4 to −4 were calculated, in a supercell of 96 atoms whose images lie 9.9 Å apart. There, at one mean-value k-point, away from Γ, VASP relaxed 48 defect structures with PBEsol, and then, with r²SCAN+rVV10, the best at each charge that the defect held. A relaxation stops, often at its first step in the second functional, once it is predicted to gain under 4 meV more in the first or 8 meV in the second, and that gain is counted. One that runs out of steps may have up to 50 meV left. The size correction (after Kumagai and Oba) uses a static permittivity of 3.2 to 6.3 by axis.", "Only the nearest neighbours are listed, so longer bonds may be left out.", "The remaining notes are on the crystal's structure and ground state.", "The gap in r²SCAN+rVV10 is typically 20 to 30% too narrow, by our tests."], "structure": {"cell": {"a": 2.501, "c": 6.526}, "sites": [["B", "2c", "1/3", "2/3", 0.25], ["N", "2d", "1/3", "2/3", 0.75]], "relaxed_in": "r²SCAN+rVV10", "starting_structure": "a measured one from the Crystallography Open Database"}, "values": {"host_band_gap_eV": 6.74, "stable_charges": [1, 0, -1, -2], "transition_levels": [{"charges": "+1/0", "above_valence_band_eV": 1.92, "below_conduction_band_eV": 4.81}, {"charges": "0/-1", "above_valence_band_eV": 3.46, "below_conduction_band_eV": 3.28}, {"charges": "-1/-2", "above_valence_band_eV": 6.52, "below_conduction_band_eV": 0.22}], "capture_of_a_carrier": {"charge_before": -1, "captures": "hole", "zero_phonon_line_eV": 3.46, "relaxation_energy_eV": 0.5, "mean_phonon_energy_meV": 119, "huang_rhys_factor": 4.2, "classical_barrier_to_nonradiative_capture_eV": 4.35, "emission_peak_if_radiative_eV": 2.96, "emission_width_at_300_K_eV": 0.58}}, "ground_state": {"method": "r²SCAN+rVV10", "program": "our DFT code", "energy_above_hull_meV_per_atom": 0, "magnetic_order": "none"}, "notes_on_the_results": {"notes": ["VASP then relaxed the perfect cell and nine of the defect's structures in DD-RSH-CAM, on the same lattice but without dispersion forces. The perfect cell's atoms hardly moved. The valence-band top is the perfect cell's highest level, moved by r²SCAN's step from its k-point to the true top, and the gap of 6.7 eV is DD-RSH-CAM's by our DFT code. DD-RSH-CAM's share of exact exchange falls from 100% at short range to 26% at long range, which is the inverse of the crystal's electronic permittivity, and is half way between at 0.3 Å.", "With r²SCAN+rVV10, VASP also relaxed the states that are stable or nearly so in a larger supercell, of 200 atoms whose images lie 12.5 Å apart, and corrected them likewise. That changed their energies by −0.13 eV at +2, −0.02 eV at +1, +0.02 eV at 0, +0.07 eV at −1 and +0.02 eV at −2. DD-RSH-CAM wasn't run in that cell, and its energies at those charges are given the same changes.", "As the Fermi level rises through the gap, the defect's charge goes from +1 to 0, then −1, then −2. (+1/0) lies 1.92 eV above the valence-band top and 4.81 eV below the conduction-band bottom. (0/−1) lies 3.46 eV above the valence-band top and 3.28 eV below the conduction-band bottom. (−1/−2) lies 6.52 eV above the valence-band top and 0.22 eV below the conduction-band bottom.", "Counting from the valence-band top, the study from r²SCAN+rVV10's energies, in HSE06's gap of 5.5 eV, has (+1/0) at 2.19 eV; (0/−1) at 3.53 eV; (−1/−2) at 5.35 eV. That puts (+1/0) 3.33 eV, (0/−1) 1.99 eV and (−1/−2) 0.17 eV below HSE06's conduction-band bottom.", "At a charge of +1, with three unpaired electrons and 78% of the atoms' spin on one Mn, it has 4 N at 1.84 to 2.20 Å, where B had 3 N at 1.44 Å, and lies 1.0 Å off the site. At a charge of 0, with four unpaired electrons and 92% of the atoms' spin on one Mn, it has 3 N at 1.81 to 1.87 Å, where B had 3 N at 1.44 Å, and lies 1.0 Å off the site. At a charge of −1, with five unpaired electrons and 96% of the atoms' spin on one Mn, it has 4 N at 1.94 to 2.25 Å, where B had 3 N at 1.44 Å, and lies 1.2 Å off the site. At a charge of −2, with four unpaired electrons and 91% of the atoms' spin on one Mn, it has 4 N at 1.98 to 2.26 Å and 1 B at 2.28 Å, where B had 3 N at 1.44 Å, and lies 1.1 Å off the site.", "In DD-RSH-CAM some of the charge is in a band at a charge of +4, so that state is left out.", "The defect's own relaxation in DD-RSH-CAM gained 0.70 eV at +2, 0.09 eV at +1, 0.05 eV at 0, 0.09 eV at −1, 0.16 eV at −2, 0.60 eV at −3 and 0.56 eV at −4.", "At a charge of −1 the defect can capture a hole from the valence-band top, which frees 3.46 eV. The atoms then move, by 1.3 amu^½ Å in mass-weighted distance, and give 0.50 eV to phonons, so the emission peaks at 2.96 eV. Of that relaxation, 0.13 eV is the correction for the cell's size, mostly for the ions' polarisation beyond it. The motion and its forces are only those within the cell. By the forces that set off that motion, the phonons' mean energy is 119 meV, and so the Huang–Rhys factor is 4.2. That makes the band 0.58 eV wide at half its height in the cold, and 0.58 eV at 300 K. The two states' parabolas cross 4.4 eV up, which is the classical barrier to capture without light. Any error in DD-RSH-CAM's gap passes into these energies. Stiff modes rule the phonons' mean energy, so the Huang–Rhys factor is a lower bound. This isn't the light of a transition within Mn's own d or f shells, which wasn't calculated. This hybrid's light wasn't checked against measurement.", "At a charge of −4 at least one starting structure didn't settle, or rearranged the whole cell, and is left out. Where Mn has a partly filled d or f shell, its levels are less sure, since its starting structures and spins come from semilocal functionals, and a hybrid too can misplace such a shell. That near the conduction-band bottom, and at so high a charge, (−1/−2) may not lie in the gap at all, given the error of the correction for the cell's size.", "The functionals r²SCAN+rVV10, HSE06 and DD-RSH-CAM agree that this defect can turn positive (a donor level) or negative (an acceptor level), but not on its charges: in r²SCAN+rVV10 and DD-RSH-CAM it is stable at a charge of +1, 0, −1 and −2; in HSE06 at +1, 0 and −1. A level counts here however deep it is, and needn't dope the crystal. Of the levels that can be compared, (0/−1) differs most: r²SCAN+rVV10, HSE06 and DD-RSH-CAM put it 64%, 60% and 51% of the way up their gaps, and differ by 13% of the gap. These results aren't independent: each hybrid starts from r²SCAN+rVV10's structures and spins and tries no other charge, and r²SCAN+rVV10 takes HSE06's band edges.", "Across a series of dopants on B's site in this crystal, r²SCAN+rVV10, HSE06 and DD-RSH-CAM mostly agree on the trend of the levels that all three give as values. Among 12 dopants, 66 pairs of those levels have the same charges and lie at least 5% of the gap apart in some functional, and all three put 54 of these pairs in the same order. That leaves out any level that one of them doesn't settle, on which they may agree less. On whether a dopant can turn positive, negative, both or neither anywhere in the gap, they agree for 9 of the 9 whose stable charges all three give."]}, "run_times": {"this_property": ["Our DFT code, r²SCAN DFPT permittivity and Born charges with their ground state (4 atoms, 324 k-points, further k-points of its own for the field's response): 16 s on 4 vCPUs (Intel Xeon).", "Our DFT code, RPA@r²SCAN dielectric matrix at one q-point with its ground state (4 atoms, 18 k-points, 317 empty bands, 150 eV screening cutoff): 2 s on 4 vCPUs (AMD EPYC).", "Our DFT code, DD-RSH-CAM single point (4 atoms, 192 k-points): 3 s on 16 vCPUs (AMD EPYC).", "Our DFT code, DD-RSH-CAM's screened stand-in single point with band energies (4 atoms, 192 k-points, bands at 6 k-points): 11 s on 16 vCPUs (AMD EPYC).", "Our DFT code, r²SCAN single point, 2 runs (4 atoms): 3 s (324 k-points) and 7 s (1,350 k-points) on 4 vCPUs.", "Our DFT code, r²SCAN single point with band energies, 4 runs (4 atoms): from 2 s (720 k-points, bands at 4 k-points) to 4 s (324 k-points, bands at 140 k-points) on 4 vCPUs, summing to 12 s.", "Our DFT code, HSE06 single point with band energies (4 atoms, 192 k-points, bands at 6 k-points): 12 s on 16 vCPUs (AMD EPYC).", "Our DFT code, r²SCAN DFPT Γ-point phonons, permittivity and Born charges with their ground state (4 atoms, 324 k-points, further k-points of its own for the field's response): 8 s on 4 vCPUs (Intel Xeon 6975P-C).", "pydefect, finite-size charge corrections, 65 runs: 2 to 3 s each on 4 vCPUs, summing to 2.7 min.", "Its runs, timed or not, include those on the perfect crystal, and the semilocal search for the defect's structures."]}}